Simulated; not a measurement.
{"material": "amorphous C₆₅H₂₁Si₁₄ at 1.864 g/cm³", "family": "covalent amorphous films", "design": {"base": "C", "second": "H", "second_percent": 21, "third": "Si", "third_percent": 14, "fourth": null, "fourth_percent": 0, "packing": 69}, "nominal_atomic_percent": {"C": 65.0, "H": 21.0, "Si": 14.0}, "method": "One cell of this glass, which learned potentials quenched from the melt and DFT then relaxed. One cell's values scatter about the glass's. Springs hindered gas molecules from forming while it was hot, and where there is Si they also hinder any O from bonding to C or H. The density is an input. So fast a quench leaves far more dangling bonds than a real film has, and the composition may really crystallise or unmix. VASP then calculated the cells in r²SCAN+rVV10 at one k-point, without spin. A cell counts as relaxed if no force is over 0.15 eV/Å. A learned potential proposes how the ions follow a strain or a field, and directions in which it slides are pinned. That can leave one cell's modulus a fifth too high. The moduli are Voigt's averages, an upper bound. Neighbours are counted within 0.4 Å of the sum of their covalent radii but not across four-membered rings, and their means are over the atoms other than hydrogen. The mean bond length averages each kind of bond's median, and leaves out bonds to hydrogen. The formation energy is from the elements' crystals and molecules, whose runs had their own cutoff and k-meshes, with no correction. The electrons' responses are plain r²SCAN's. The spectrum is of independent electrons on a finer mesh, with the empty bands raised by HSE06's shift. The index is at 633 nm, from ε∞ in a finite field, with that spectrum's dispersion. A defect's absorption can pull a cell's index below √ε∞.", "check_against_measurements": {"summary": "Against measurements on deposited films, at their measured densities, this method's mean error, and its root-mean-square error in a change, were: Young's modulus 15% high and 31% (9 cases, and 4 with no value); index 31% high and 76% (10 cases, and 7 with no value); dielectric constant κ 4% low and 23% (13 cases, and 1 with no value). Over amorphous materials of all sorts, they were 1% high and 2% for 50 bond lengths, and 1% high and 13% for 53 coordination numbers. The index did no better than predicting no change. No formation energy or thermal conductivity was compared.", "properties": {"Young's modulus": {"bar": "missed, with an error in a change of 31%, against a bar of 22% and 143% for predicting no change", "least_change_taken_as_resolved": "37%"}, "dielectric constant κ": {"bar": "missed, with an error in a change of 23%, against a bar of 15% and 40% for predicting no change", "least_change_taken_as_resolved": "27%"}, "mean bond length": {"bar": "missed, with an error in a change of 2.7% among films, against a bar of 2% and 22% for predicting no change", "least_change_taken_as_resolved": "4%"}, "mean coordination number": {"bar": "missed, with an error in a change of 13% (15% among films), against a bar of 10% and 69% for predicting no change", "least_change_taken_as_resolved": "17%"}}, "failed": {"refractive index": "an error in a change of 76%, against a bar of 3.5% and 18% for predicting no change"}}, "atoms_in_the_cell": {"C": 75, "H": 24, "Si": 16}, "density_g_per_cm3": 1.864, "youngs_modulus_gpa": 119.712, "mean_coordination": 3.253, "mean_bond_length_angstrom": 1.615, "formation_energy_ev_per_atom": 0.333, "pressure_gpa": -0.095, "bulk_modulus_gpa": 79.692, "shear_modulus_gpa": 47.899, "hse06_gap_between_levels_at_gamma_ev": 0.53, "failures": ["It gave no response to a field. The electrons didn't reach self-consistency."], "structure_from_the_learned_potential": {"cubic_cell_side_angstrom": 10.698, "positions_angstrom": {"C": [[7.781, 4.698, 7.033], [5.532, 7.139, 1.615], [7.096, 4.731, 0.681], [3.643, 3.603, 9.164], [1.413, 5.688, 3.261], [1.167, 1.77, 3.194], [9.489, 4.566, 0.678], [1.575, 9.795, 3.964], [3.435, 2.808, 6.515], [0.205, 9.07, 10.388], [9.76, 2.382, 4.31], [3.354, 10.219, 2.248], [10.674, 4.387, 7.242], [10.016, 5.529, 7.788], [3.185, 2.294, 8.905], [4.264, 10.274, 6.274], [8.694, 5.777, 7.52], [10.491, 2.024, 3.176], [7.199, 6.806, 6.215], [1.234, 2.664, 5.424], [3.75, 5.169, 3.423], [8.997, 10.062, 2.236], [2.799, 6.765, 5.044], [5.203, 9.072, 3.147], [7.436, 8.995, 5.286], [1.913, 2.042, 4.358], [4.44, 0.223, 10.476], [10.533, 2.789, 5.445], [0.712, 8.489, 7.99], [2.64, 0.491, 1.478], [7.643, 10.67, 2.478], [5.095, 4.564, 3.055], [9.922, 3.481, 6.475], [2.514, 1.568, 9.966], [5.165, 10.008, 0.597], [3.406, 1.709, 7.601], [8.351, 2.293, 4.395], [7.816, 3.459, 8.012], [9.059, 8.856, 8.795], [2.572, 5.112, 2.648], [0.047, 4.828, 1.404], [8.058, 9.367, 6.501], [7.012, 7.671, 5.155], [3.169, 0.75, 0.131], [8.13, 7.078, 7.225], [0.573, 9.569, 3.078], [3.892, 9.086, 5.639], [2.471, 4.595, 1.321], [8.465, 8.435, 7.477], [1.995, 3.278, 6.462], [4.643, 9.78, 1.934], [6.592, 5.429, 6.308], [8.315, 4.995, 1.267], [7.065, 4.112, 10.149], [8.208, 3.776, 9.437], [8.268, 9.23, 9.872], [9.426, 3.936, 10.105], [6.563, 7.019, 3.885], [5.393, 5.539, 7.307], [2.867, 7.981, 6.023], [3.873, 5.944, 4.594], [0.158, 5.489, 2.628], [10.532, 8.792, 9.057], [3.778, 0.24, 7.534], [1.38, 4.221, 7.254], [2.95, 9.697, 3.511], [9.918, 9.959, 3.253], [8.488, 3.383, 6.64], [1.232, 4.461, 0.759], [4.045, 9.152, 4.151], [1.692, 1.359, 1.917], [5.766, 7.712, 2.831], [7.757, 2.474, 5.67], [1.575, 6.516, 4.416], [6.596, 1.865, 6.129]], "H": [[1.492, 1.867, 10.146], [7.462, 6.613, 3.402], [1.248, 9.072, 10.667], [10.328, 3.612, 9.614], [1.904, 8.456, 5.814], [7.984, 2.533, 1.702], [9.972, 1.846, 2.244], [5.803, 5.829, 8.283], [0.858, 9.207, 2.097], [8.363, 5.501, 2.218], [9.626, 10.299, 4.242], [9.987, 5.877, 3.144], [10.633, 6.314, 8.203], [7.017, 10.531, 1.596], [1.229, 1.948, 1.139], [1.178, 4.132, 10.428], [0.697, 7.06, 4.748], [0.247, 8.575, 7.005], [3.075, 10.335, 8.129], [8.263, 10.416, 6.689], [1.353, 10.119, 4.973], [4.726, 6.349, 7.021], [6.096, 3.948, 9.699], [1.959, 4.853, 7.915]], "Si": [[9.417, 9.499, 0.556], [6.664, 10.039, 3.928], [6.282, 2.375, 7.842], [7.398, 1.837, 2.862], [5.274, 0.45, 8.838], [5.527, 5.301, 1.384], [5.115, 2.714, 2.983], [6.444, 9.366, 9.813], [5.464, 0.696, 5.288], [3.104, 6.978, 9.908], [3.729, 4.745, 10.639], [3.725, 2.131, 4.722], [4.568, 3.888, 7.608], [5.671, 5.529, 4.578], [4.898, 7.993, 0.118], [2.386, 7.853, 7.921]]}}, "structure_relaxed_by_dft": {"cubic_cell_side_angstrom": 10.698, "positions_angstrom": {"C": [[7.763, 4.719, 7.042], [5.498, 7.124, 1.58], [7.082, 4.732, 0.686], [3.637, 3.544, 9.193], [1.409, 5.654, 3.261], [1.152, 1.779, 3.182], [9.474, 4.544, 0.684], [1.631, 9.818, 3.984], [3.426, 2.804, 6.505], [0.23, 9.203, 10.341], [9.748, 2.414, 4.298], [3.425, 10.276, 2.269], [10.664, 4.406, 7.25], [9.996, 5.541, 7.812], [3.148, 2.245, 8.893], [4.291, 10.254, 6.259], [8.673, 5.792, 7.532], [10.486, 2.057, 3.155], [7.155, 6.827, 6.228], [1.229, 2.687, 5.421], [3.746, 5.131, 3.433], [9.061, 10.095, 2.289], [2.788, 6.757, 5.032], [5.252, 9.087, 3.122], [7.427, 9.012, 5.293], [1.912, 2.039, 4.351], [4.552, 0.408, 10.548], [10.529, 2.815, 5.435], [0.668, 8.519, 7.952], [2.684, 0.54, 1.498], [7.708, 10.694, 2.52], [5.101, 4.514, 3.082], [9.912, 3.501, 6.479], [2.483, 1.443, 9.909], [5.29, 10.227, 0.659], [3.395, 1.679, 7.587], [8.341, 2.346, 4.365], [7.794, 3.475, 8.004], [9.033, 8.883, 8.815], [2.565, 5.062, 2.654], [0.037, 4.77, 1.411], [8.039, 9.386, 6.519], [6.98, 7.693, 5.159], [3.211, 0.808, 0.162], [8.086, 7.096, 7.242], [0.616, 9.529, 3.129], [3.924, 9.063, 5.634], [2.46, 4.496, 1.343], [8.418, 8.454, 7.506], [1.99, 3.3, 6.454], [4.722, 9.879, 1.955], [6.569, 5.435, 6.318], [8.305, 4.989, 1.274], [7.041, 4.121, 10.151], [8.184, 3.781, 9.429], [8.256, 9.225, 9.929], [9.404, 3.92, 10.104], [6.541, 7.022, 3.876], [5.361, 5.527, 7.313], [2.861, 7.982, 6.009], [3.864, 5.925, 4.592], [0.157, 5.465, 2.621], [10.508, 8.87, 9.024], [3.837, 0.208, 7.539], [1.377, 4.238, 7.263], [3.004, 9.691, 3.51], [9.972, 9.947, 3.316], [8.484, 3.381, 6.646], [1.213, 4.35, 0.79], [4.09, 9.115, 4.136], [1.698, 1.382, 1.911], [5.756, 7.714, 2.791], [7.748, 2.485, 5.663], [1.564, 6.498, 4.41], [6.608, 1.845, 6.131]], "H": [[1.394, 1.458, 9.939], [7.47, 6.658, 3.413], [1.281, 9.289, 10.578], [10.305, 3.58, 9.613], [1.917, 8.494, 5.758], [8.01, 2.505, 1.623], [9.967, 1.92, 2.213], [5.748, 5.849, 8.294], [0.882, 9.095, 2.164], [8.349, 5.488, 2.233], [9.695, 10.294, 4.312], [9.99, 5.917, 3.098], [10.609, 6.318, 8.254], [7.082, 10.535, 1.634], [1.275, 1.985, 1.117], [1.159, 3.987, 10.466], [0.672, 7.023, 4.75], [0.18, 8.578, 6.971], [3.114, 10.277, 8.116], [8.267, 10.434, 6.701], [1.423, 10.255, 4.96], [4.657, 6.306, 7.011], [6.068, 3.943, 9.706], [1.957, 4.859, 7.942]], "Si": [[9.469, 9.563, 0.568], [6.689, 10.054, 3.934], [6.287, 2.356, 7.837], [7.406, 1.877, 2.821], [5.325, 0.433, 8.849], [5.509, 5.279, 1.409], [5.071, 2.64, 2.817], [6.428, 9.398, 9.982], [5.448, 0.721, 5.247], [2.973, 6.953, 9.945], [3.708, 4.685, 10.666], [3.706, 2.151, 4.684], [4.573, 3.858, 7.622], [5.677, 5.506, 4.576], [4.939, 7.755, 10.637], [2.351, 7.875, 7.9]]}}, "run_times": ["melt and quenches on learned NEPs in LAMMPS, and an anneal on PET-MAD-S 1.6, 6 runs (114 to 115 atoms): 6,805 to 7,142 s each on 4 vCPUs (AMD EPYC).", "r²SCAN+rVV10 relaxation in VASP, 5 runs (114 to 115 atoms): 392 to 1,123 s each on 16 vCPUs (AMD EPYC, Intel Xeon).", "r²SCAN response to a field in VASP, with no result, 2 runs: 68 to 2,658 s each on 16 vCPUs (AMD EPYC, Intel Xeon).", "r²SCAN+rVV10 elastic constants in VASP, 5 runs (114 to 115 atoms): 553 to 963 s each on 16 vCPUs (AMD EPYC, Intel Xeon).", "HSE06 levels in VASP, 3 runs (114 to 115 atoms): 107 to 240 s each on 16 vCPUs (AMD EPYC).", "r²SCAN optical spectrum in VASP, 3 runs (114 to 115 atoms): 420 to 958 s each on 16 vCPUs (AMD EPYC).", "r²SCAN response to a field in VASP (114 atoms): 1,147 s on 16 vCPUs (Intel Xeon).", "a step, with no result: 10,694 s on 16 vCPUs (AMD EPYC).", "r²SCAN+rVV10 force constants in VASP (114 atoms): 429 s on 16 vCPUs (Intel Xeon)."]}